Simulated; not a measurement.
{"formula": "TaNbNi6", "space_group": "Pmm2", "property": "relaxed structure and formation energy", "method": {"name": "r²SCAN", "program": "dft", "known_error": "On alloys and other crystals with few anions or none in our tests, it missed measured formation enthalpies by 0.05 eV per atom and volumes by 1.5% on average. Its competing phases and elements may have used any of our builds. Put on one zero, their energies agreed within 0.13 meV per atom in nine of ten, but about one magnetic run in fifty ended in another state."}, "notes": ["A learned potential took the relaxation's first steps, and DFT finished it. No distortion of lower symmetry was looked for, except any that an order of spins or orbitals brings, so the crystal may be unstable against one.", "The values with spin–orbit coupling rest on a further run, with no atom moved. All the others leave it out.", "The hull is built from a list of measured and predicted phases of these elements, in the same method. Most of those were relaxed by a learned potential and then loosely by DFT, which in a few left the potential's cell as it was.", "In our tests the cohesive energies of 22 transition metals missed by 0.4 eV per atom on average, and a compound carries its elements' errors in proportion.", "The states at the Fermi level are averaged over about 0.1 eV.", "A label such as Ni1 counts that element's sites, in the structure's order.", "The formation energy is relative to bcc Ta, bcc Nb and ferromagnetic fcc Ni.", "Our list of phases has no other structure of this formula, so none was compared."], "values": {"formation_energy_eV_per_atom": -0.309, "energy_above_hull_meV_per_atom": 2, "cohesive_energy_eV_per_atom": 5.6, "band_gap_eV": 0.0, "states_at_fermi_level_per_eV_per_atom": 0.61, "unenhanced_sommerfeld_coefficient_mJ_per_K2_per_mol_of_atoms": 1.44, "density_g_per_cm3": 10.82, "volume_Å3_per_atom": 12.01, "magnetic_order": "none", "formation_energy_with_spin_orbit_eV_per_atom": -0.312, "band_gap_with_spin_orbit_eV": 0.0, "states_at_fermi_level_with_spin_orbit_per_eV_per_atom": 0.61, "dimensions_of_bonding": 3, "is_polar": true, "nearest_neighbours_Å": {"Ni–Ni": 2.49, "Nb–Ni": 2.53, "Ta–Ni": 2.53}, "neighbours": {"Ta": "12 Ni at 2.53 to 2.61 Å [anticuboctahedron]", "Nb": "12 Ni at 2.53 to 2.62 Å [anticuboctahedron]", "Ni1": "8 Ni (2 at 2.49, 4 at 2.56 and 2 at 2.69 Å), 2 Ta at 2.53 Å and 2 Nb at 2.59 Å [anticuboctahedron]", "Ni2": "8 Ni (2 at 2.49, 4 at 2.56 and 2 at 2.68 Å), 2 Nb at 2.53 Å and 2 Ta at 2.58 Å [anticuboctahedron]", "Ni3": "8 Ni at 2.49 to 2.69 Å, 2 Ta at 2.55 and 2.61 Å and 2 Nb at 2.61 Å [anticuboctahedron]", "Ni4": "8 Ni at 2.49 to 2.68 Å, 2 Nb at 2.55 and 2.62 Å and 2 Ta at 2.60 Å [anticuboctahedron]"}, "shortest_distances_of_other_pairs_Å": {"Ta–Nb": 3.56}, "lowest_mixture_of_other_formulas": [{"formula": "NbNi3", "space_group": "Pmmn", "share_of_atoms": 0.5, "formation_energy_eV_per_atom": -0.281, "structure_is_from": "the Materials Project"}, {"formula": "TaNi3", "space_group": "I4/mmm", "share_of_atoms": 0.5, "formation_energy_eV_per_atom": -0.341, "structure_is_from": "the Materials Project"}], "energy_above_that_mixture_meV_per_atom": 2}, "structure": {"cell": {"a": 4.212, "b": 5.06, "c": 4.509}, "sites": [["Ta", "1a", 0, 0, 0], ["Nb", "1d", 0.5, 0.5, 0.301], ["Ni", "1b", 0, 0.5, 0.9679], ["Ni", "1c", 0.5, 0, 0.3323], ["Ni", "2g", 0, 0.2487, 0.4925], ["Ni", "2h", 0.5, 0.2503, 0.8089]], "relaxed_in": "r²SCAN", "before_relaxation": {"source": "a calculated one from the Alexandria database", "space_group": "Pmm2", "cell": {"a": 4.249, "b": 5.117, "c": 4.57}, "sites": [["Ta", "1a", 0, 0, 0], ["Nb", "1d", 0.5, 0.5, 0.3008], ["Ni", "1b", 0, 0.5, 0.9675], ["Ni", "1c", 0.5, 0, 0.3314], ["Ni", "2g", 0, 0.2488, 0.4922], ["Ni", "2h", 0.5, 0.2497, 0.809]]}}, "notes_on_the_results": {"notes": ["The relaxed crystal is itself among the listed phases, one from Alexandria.", "No lower state came from starting with parallel or opposed spins."]}, "run_times": {"relaxation_and_ground_state": ["The learned potential PET-OMat, first guess at the structure, which DFT may not use (8 atoms): 7 s on 4 vCPUs (AMD EPYC).", "r²SCAN single point, 12 runs (8 atoms): from 18 s (336 k-points, light settings) to 45 s (896 k-points) on 4 vCPUs (Intel Xeon), summing to 7.0 min.", "r²SCAN relaxation, 2 runs (8 atoms): 12 s (420 k-points, 5 steps) and 15 s (896 k-points, 4 steps) on 16 vCPUs (Intel Xeon).", "r²SCAN single point with band energies (8 atoms, 490 k-points, bands at 360 k-points): 28 s on 16 vCPUs (Intel Xeon).", "r²SCAN single point with density of states (8 atoms, 216 k-points, 1,728-point k-mesh for the density of states): 50 s on 4 vCPUs (Intel Xeon).", "r²SCAN+SOC single point with density of states (8 atoms, 216 k-points, 1,728-point k-mesh for the density of states): 54 s on 16 vCPUs (Intel Xeon).", "Together these used 61 vCPU-minutes."]}}